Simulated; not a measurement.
{"formula": "Y2Ir2Al3", "space_group": "C2/m", "property": "electric field gradients and quadrupole couplings", "method": {"name": "r²SCAN", "program": "dft", "known_error": "These runs use's own PAW data, which differ from the ground state's."}, "notes": ["The gradients are for atoms at rest. Vzz is the tensor's principal value of largest size. A coupling is the size of eQVzz/h, for the isotope's tabulated quadrupole moment Q (Stone, IAEA, INDC(NDS)-0833, 2021). A site's number counts its element's sites in the structure's order.", "Spin–orbit coupling is left out, which can move the gradients at and beside Ir. In our tests it moved some heavy elements' by next to nothing, and Bi's in Bi₂Se₃ by over half."], "caution": "Some of these results are doubtful; see the notes after them.", "structure": {"cell": {"a": 10.269, "b": 4.105, "c": 7.029, "beta": 115.38}, "sites": [["Y", "4i", 0.3556, 0, 0.2273], ["Ir", "4i", 0.365, 0, 0.7969], ["Al", "2a", 0, 0, 0], ["Al", "4i", 0.1447, 0, 0.4393]], "relaxed_in": "r²SCAN", "starting_structure": "a calculated one from the Alexandria database"}, "values": {"sites": {"Y": {"Vzz_1e21_V_per_m2": -10.4, "asymmetry": 0.3}, "Ir": {"Vzz_1e21_V_per_m2": 17.2, "asymmetry": 0.91, "Vzz_axis": "at 85° to its shortest bond (to Al)", "isotope": "191Ir", "quadrupole_coupling_size_MHz": 339, "highest_NQR_line_MHz": 191}, "Al1": {"Vzz_1e21_V_per_m2": 5.13, "asymmetry": 0.65, "isotope": "27Al", "quadrupole_coupling_size_MHz": 18.2, "highest_NQR_line_MHz": 5.09}, "Al2": {"Vzz_1e21_V_per_m2": 2.34, "asymmetry": 0.9, "isotope": "27Al", "quadrupole_coupling_size_MHz": 8.31, "highest_NQR_line_MHz": 2.23}}}, "ground_state": {"method": "r²SCAN", "program": "dft", "energy_above_hull_meV_per_atom": 34, "magnetic_order": "none"}, "notes_on_the_results": {"notes": ["By Löwdin's projections in the DFT code, Ir's d orbitals hold 8.17 electrons, and dxy + dx²−y² − (dxz + dyz)/2 − dz² is −0.06, with z along the axis of Vzz. These counts move charge from anions to cations, so they compare only between sites with like neighbours, and to about 0.03 electron. A positive imbalance makes Vzz more positive, but uneven p orbitals, which aren't counted, often outweigh it.", "The gradient at Ir is less sure than the known error says.", "At Y, Al1 and Al2, a coarser mesh of k-points may change the gradient by up to a quarter, or by 0.04 × 10²¹ V/m² where it is small.", "Where the asymmetry is near 1, Vzz's sign and axis say little."]}, "run_times": {"this_property": ["r²SCAN single point with electric field gradients (7 atoms, 2,916 k-points): 2.4 min on 4 vCPUs (Intel Xeon).", "r²SCAN single point with electric field gradients on a coarser k-mesh as a check (7 atoms, 1,470 k-points): 67 s on 4 vCPUs (Intel Xeon).", "r²SCAN single point (7 atoms, 735 k-points): 11 s on 16 vCPUs (AMD EPYC).", "Together these used 17 vCPU-minutes."]}}